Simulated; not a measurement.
{"film": "borophosphosilicate glass with three B and two P to 14 Si", "gas": "CO₂", "method": "Plane-wave PAW DFT in VASP 6.6.1, at Γ, in fixed periodic cells with one neutral molecule or atom of the gas. The learned potential PET-MAD-S 1.6, with D3, proposed the sites and paths, and chose the optimiser's steps. Any structure here was then relaxed on r²SCAN+rVV10's own forces, with a cutoff of 400 eV and VASP's standard PAW datasets for most non-metals. Those settings also gave the vibrations, and leave multiple bonds such as N₂'s about 1% too long. Energies are single points at those structures, with more accurate datasets and a cutoff of 600 eV, in r²SCAN+rVV10, rev-vdW-DF2, PBE0-D3(BJ) and r²SCAN. The last lacks long-range dispersion, and any of them may prefer another site or path than the first's. Spin is assumed to be absent. Energies have no zero-point or thermal term, unless they say so.", "cells": "The film is modelled by 5 periodic cells, with no surface, which were chosen from 12 for a low energy and a wide gap. Each was built from chosen groups, with no dangling bond, by Wooten, Winer and Weaire's bond switching on our own rough springs, at a chosen 2.18 g/cm³, so its chemistry is assumed, and a deposited film has more defects. The learned potential PET-MAD-S 1.6 then relaxed each, with or without a brief anneal, and kept whichever of 40 or more local disturbances lowered it, and r²SCAN+rVV10 relaxed it to zero stress. This case tried 5 of them, with their atoms relaxed again in VASP.", "check_against_measurements": "This case has no verdict of its own. r²SCAN+rVV10's medians, with zero-point energy, were compared with measurements by marks that were set beforehand. Plain, melt-quenched amorphous SiO₂ passes, against silica glass. For He, Ne, H₂, O₂, Ar and N₂ the barriers to diffusion are off by 0.11 eV (14%) on average, and the permeabilities, at 200 to 1,000 °C, by a factor of 5. With Kr too, the permeabilities' activation energies are off by 0.16 eV (19%). Ar's barriers are too high, and O₂'s and N₂'s too low. SiO₂ of ordinary density that was built by bond switching is too open: its permeabilities are about 30 times too high, and their activation energies just miss their mark of 25%. A looser set of four barriers to diffusion, whose real films may differ from these cells, is off by 44%, and misses its mark of 35%. He's in amorphous ZrSiO₄ is within 1%, and water's is too low by under 10% in SiO₂ and by about a quarter in porous SiCOH, but H₂'s in hydrogenated carbon is six times too high. Against membranes that probably have pores or defects, with no mark, the activation energies of He and H₂ in SiC:H are six to eight times too high, and in the most methylated SiCOH, He's is about 20% too high and CO₂'s a third of the measured one. So a deposited film may pass a gas far more easily than these cells do.", "known_errors": "These are of the barrier to permeation in r²SCAN+rVV10, with percentages of the values' mean size. A case's cells scatter by 0.42 eV (37%) on average, as a standard deviation, so a median of five is itself rough. In cells of 22 films, nearly all of light elements, eight k-points or single points in a second code (our DFT code) each moved it by under 0.01 eV (under 1%) on average. Relaxing at the final settings moved it by 0.02 eV (1%), mostly through one cell that fell by a fifth. In the learned potential, eight copies of the cell with one molecule lowered it by 0.04 eV (3%) on average, and by up to 0.12 eV, in the 20 that converged. A harder search from another seed gave the same value, to 0.03 eV, in 24 of 28 cells, a lower one in two, a higher one in one, and no path in one. ", "film_alone": {"atoms_in_a_cell": {"Si": 28, "B": 6, "P": 4, "O": 75}, "density_g_per_cm3": 2.26, "median_gap_at_Γ_eV": {"r²SCAN+rVV10": 5.76, "rev-vdW-DF2": 5.02, "PBE0-D3(BJ)": 7.77, "r²SCAN": 5.89}}, "definitions": "A cell's path is the lowest that was found on which the gas can go on without end, in any one direction, through the periodic film. A window is a narrow place between two voids, and a top is a maximum of the energy along a path. The barrier to permeation is the highest top's energy minus the free gas's, and is negative where the whole path lies below that. The barrier to diffusion is that top's energy minus the cell's lowest site's, for a gas that has come to equilibrium among the sites. The gas has to stay whole, with no new covalent bond, though it may bind to a metal's ion, and H₂O, NH₃, HF and H₂ to any cation. Nothing here includes pinholes, cracks, grain boundaries, pores wider than a cell or transport after a reaction, any of which can carry far more in a real film. The potential searched the windows, dropping any hop in which the gas reacts, and it alone shows that a path joins up. DFT converged those of its tops that could be the highest, and their rivals, and then relaxed to both sides of the highest. A ring is a loop of the film's bonds at that top. The gas is followed in straight lines from the top to the minima on both sides, and may cross the smallest ring well before or after the top, which counts only if that ring is still whole. A larger ring is also named if one was found around the gas at the top. A top's lowest vibration is taken for the one along the path, and is left out. The gas's vibrations are harmonic, with the film held. One whose force constant is negative or under 0.05 eV/Å² is listed as soft, and is raised to that wherever it's used. The film's strain energy is that of its atoms as they stand, with the gas taken away, minus the relaxed film's. Two of the film's atoms count as bonded up to 0.33 Å beyond their covalent radii's sum, but not a metal to a metal, Si or Ge, nor two cations that only share an edge. A bond is listed as broken or made only if their distance also changes by more than 0.5 Å.", "cells_with_a_value": 5, "median_barrier_to_permeation_eV": {"r²SCAN+rVV10": 0.76, "rev-vdW-DF2": 1.02, "PBE0-D3(BJ)": 0.98, "r²SCAN": 1.13}, "methods_with_dispersion_agree_on_that": {"on_the_sign": true, "spread_eV": 0.26, "as_a_percent_of_r²SCAN+rVV10's": 34}, "median_barrier_to_diffusion_eV": {"r²SCAN+rVV10": 1.28, "rev-vdW-DF2": 1.4, "PBE0-D3(BJ)": 1.36, "r²SCAN": 1.31}, "r²SCAN+rVV10's_medians_with_the_gas's_zero-point_energy_eV": {"permeation": 0.81, "diffusion": 1.3}, "rough_permeability": {"about": "By transition-state theory at each cell's highest top alone: (kT/h) × (q_top/q_gas) × exp(−E/kT) × L²/(3V) ÷ RT. E is the barrier to permeation with no zero-point energy, L the path's repeat and V the cell's volume. q_top is the partition function of the gas's vibrations there, less the lowest, and q_gas the free ideal gas's in a unit volume, both from the bottoms of their wells. Every method takes r²SCAN+rVV10's vibrations. For a dilute gas, the flux through a film is this times the difference in pressure, divided by the thickness. It leaves out other paths and tops, tunnelling, the film's own motion and any change in the film on heating. It's therefore uncertain by a power of ten at best, and by many where the barrier is high, the film is cold or the cells differ. At 25 °C the median cell's lowest site would be half full at about 1e4 Pa, above which the gas isn't dilute and this may not hold.", "median_log10_of_mol_per_m_s_Pa": {"25 °C": {"r²SCAN+rVV10": -29.6, "rev-vdW-DF2": -34.0, "PBE0-D3(BJ)": -33.3, "r²SCAN": -35.9}, "200 °C": {"r²SCAN+rVV10": -24.5, "rev-vdW-DF2": -27.3, "PBE0-D3(BJ)": -26.8, "r²SCAN": -28.5}, "400 °C": {"r²SCAN+rVV10": -21.9, "rev-vdW-DF2": -23.8, "PBE0-D3(BJ)": -23.5, "r²SCAN": -24.7}, "900 °C": {"r²SCAN+rVV10": -19.1, "rev-vdW-DF2": -20.2, "PBE0-D3(BJ)": -20.0, "r²SCAN": -20.7}}, "r²SCAN+rVV10's_in_each_cell": {"25 °C": [-29.6, -39.7, -37.6, -24.0, -21.7], "200 °C": [-24.5, -31.1, -29.7, -21.1, -19.4], "400 °C": [-21.9, -26.6, -25.6, -19.5, -18.1], "900 °C": [-19.1, -22.0, -21.3, -17.8, -16.8]}}, "by_cell": {"cell 1": {"search": "The potential tried 74 windows and relaxed 38 hops among 35 sites, in 29,990 force calls. The path repeats after 16.4 Å. DFT was run at 1 of its 8 tops, and at 4 of rival paths.", "highest_top": {"energy_above_the_free_gas_eV": {"r²SCAN+rVV10": 0.76, "rev-vdW-DF2": 1.02, "PBE0-D3(BJ)": 0.98, "r²SCAN": 1.13}, "r²SCAN+rVV10": {"it_is": "a converged saddle", "zero-point_energy_above_the_free_gas's_eV": 0.05, "gas's_wavenumbers_per_cm": [150, 210, 240, 260, 590, 610, 1390, 2470], "gas's_bonds_Å": [1.16, 1.162], "nearest_contacts_Å": "O···O 2.51, O···B 2.52, C···O 2.54, O···O 2.58, O···O 2.62, O···O 2.64", "gas's_Bader_charge": -0.05, "from_its_centre_to_the_untouched_film's_nearest_atom_Å": 2.46, "film's_largest_move_Å": "O 0.75", "film's_strain_energy_eV": 0.44, "film's_bonds_changed": "none", "gas's_atoms_from_its_centre_Å": "C 0.00 -0.01 -0.01; O -0.17 1.04 -0.48; O 0.17 -1.04 0.49", "film's_atoms_within_4_Å_of_that_centre": "O 0.81 -0.55 -2.36; O 2.10 0.56 1.63; B -2.42 1.21 0.65; O 2.70 0.21 -0.71; O -1.85 1.05 1.87; O -3.02 0.14 0.05; Si 2.09 0.41 -2.21; O 0.08 -0.22 3.12; O -0.08 -2.81 -1.45; Si -1.50 -0.16 2.89; Si 1.63 -0.45 2.86; O -2.35 2.41 0.00; P 3.34 0.35 0.69; O -2.06 -1.56 2.30; Si 0.60 -2.11 -2.72; O 1.68 1.93 -2.38; O -0.98 -3.27 1.07; O 0.04 3.49 -0.99; Si 0.10 -3.63 -0.06; B -2.12 -2.62 1.43; O 1.91 -1.99 2.45; O 1.58 -3.45 0.57; Si -1.32 3.66 -0.13"}}, "barrier_to_diffusion_eV": {"r²SCAN+rVV10": 1.28, "rev-vdW-DF2": 1.4, "PBE0-D3(BJ)": 1.36, "r²SCAN": 1.31}, "the_step_across_that_top_in_r²SCAN+rVV10": {"gas's_move_Å": 2.0, "film's_largest_move_Å": 0.6, "smallest_ring_found_that_the_gas_passes_through": "Si₆B₂O₈", "top_above_the_minima_on_its_two_sides,_at_the_relaxations'_settings_eV": [0.67, 0.02]}}, "cell 2": {"search": "The potential tried 74 windows and relaxed 84 hops among 44 sites, in 57,814 force calls. The path repeats after 11.6 Å. DFT was run at 2 of its 6 tops, and at 0 of rival paths.", "highest_top": {"energy_above_the_free_gas_eV": {"r²SCAN+rVV10": 1.33, "rev-vdW-DF2": 1.53, "PBE0-D3(BJ)": 1.56, "r²SCAN": 1.72}, "r²SCAN+rVV10": {"it_is": "a converged saddle", "zero-point_energy_above_the_free_gas's_eV": 0.05, "gas's_wavenumbers_per_cm": [170, 210, 250, 290, 620, 630, 1350, 2410], "gas's_bonds_Å": [1.166, 1.17], "nearest_contacts_Å": "C···O 2.40, O···O 2.48, O···B 2.56, O···O 2.64, C···O 2.64, O···O 2.69", "gas's_Bader_charge": -0.04, "from_its_centre_to_the_untouched_film's_nearest_atom_Å": 1.7, "film's_largest_move_Å": "O 0.73", "film's_strain_energy_eV": 0.85, "film's_bonds_changed": "none", "gas's_atoms_from_its_centre_Å": "C 0.00 0.00 0.00; O 1.13 -0.24 0.21; O -1.12 0.24 -0.21", "film's_atoms_within_4_Å_of_that_centre": "O 0.40 2.23 0.79; O 0.99 1.69 -1.77; B 0.79 1.61 1.95; O -0.15 0.83 2.58; O 0.58 -2.50 1.06; O -1.78 -2.28 0.26; O 1.56 -0.66 -2.41; Si 0.62 2.85 -0.68; O -0.59 0.26 -2.97; O -0.37 -2.46 -1.91; P 0.90 0.67 -2.96; O -1.15 -1.66 2.50; P -0.90 -2.79 1.45; Si -1.89 -2.44 -1.37; Si 1.19 -2.26 -2.25; Si -0.35 -0.56 3.39; O -2.62 -1.16 -2.07; O 2.06 1.75 2.37; O 2.05 -2.95 -1.05; Si 1.99 -3.16 0.56; Si -2.18 0.00 -3.10; O -0.74 3.63 -1.02"}}, "barrier_to_diffusion_eV": {"r²SCAN+rVV10": 1.79, "rev-vdW-DF2": 1.83, "PBE0-D3(BJ)": 1.84, "r²SCAN": 1.82}, "the_step_across_that_top_in_r²SCAN+rVV10": {"gas's_move_Å": 4.2, "film's_largest_move_Å": 0.9, "smallest_ring_found_that_the_gas_passes_through": "Si₄BP₂O₇", "top_above_the_minima_on_its_two_sides,_at_the_relaxations'_settings_eV": [1.38, 0.31]}}, "cell 3": {"search": "The potential tried 71 windows and relaxed 45 hops among 43 sites, in 31,445 force calls. The path repeats after 11.6 Å. DFT was run at 2 of its 10 tops, and at 0 of rival paths.", "highest_top": {"energy_above_the_free_gas_eV": {"r²SCAN+rVV10": 1.22, "rev-vdW-DF2": 1.48, "PBE0-D3(BJ)": 1.44, "r²SCAN": 1.61}, "r²SCAN+rVV10": {"it_is": "a converged saddle", "zero-point_energy_above_the_free_gas's_eV": 0.05, "gas's_wavenumbers_per_cm": [150, 210, 250, 260, 580, 640, 1340, 2390], "gas's_bonds_Å": [1.168, 1.172], "nearest_contacts_Å": "C···O 2.37, C···O 2.49, C···O 2.56, O···B 2.64, O···O 2.65, C···B 2.70", "gas's_Bader_charge": -0.06, "from_its_centre_to_the_untouched_film's_nearest_atom_Å": 1.69, "film's_largest_move_Å": "O 0.84", "film's_strain_energy_eV": 0.9, "film's_bonds_changed": "none", "gas's_atoms_from_its_centre_Å": "C -0.02 0.00 -0.04; O -0.92 0.60 0.39; O 0.94 -0.60 -0.36", "film's_atoms_within_4_Å_of_that_centre": "O -1.12 -0.55 -2.06; O 1.45 2.01 -0.14; O -1.50 -2.08 -0.03; B 1.33 1.96 1.24; P -1.55 -1.85 -1.59; O -0.50 2.08 -2.16; Si -0.77 -2.62 1.35; O 0.23 2.52 1.80; O -0.98 -1.49 2.55; Si 0.70 2.79 -1.35; O 0.77 -2.93 1.12; O 2.26 1.31 1.97; O 2.15 -1.28 2.11; B 2.00 -2.36 1.30; O -0.72 -3.01 -2.23; Si 2.66 0.03 2.87; O 3.79 -0.77 -0.74; O 2.51 -0.06 -3.08"}}, "barrier_to_diffusion_eV": {"r²SCAN+rVV10": 1.7, "rev-vdW-DF2": 1.86, "PBE0-D3(BJ)": 1.83, "r²SCAN": 1.75}, "the_step_across_that_top_in_r²SCAN+rVV10": {"gas's_move_Å": 4.3, "film's_largest_move_Å": 1.2, "smallest_ring_found_that_the_gas_passes_through": "Si₅B₃PO₉", "top_above_the_minima_on_its_two_sides,_at_the_relaxations'_settings_eV": [1.72, 0.16]}}, "cell 4": {"search": "The potential tried 71 windows and relaxed 12 hops among 27 sites, in 17,135 force calls. The path repeats after 12.0 Å. DFT was run at 1 of its 5 tops, and at 0 of rival paths.", "highest_top": {"energy_above_the_free_gas_eV": {"r²SCAN+rVV10": 0.42, "rev-vdW-DF2": 0.64, "PBE0-D3(BJ)": 0.64, "r²SCAN": 0.79}, "r²SCAN+rVV10": {"it_is": "a converged saddle", "zero-point_energy_above_the_free_gas's_eV": 0.04, "gas's_wavenumbers_per_cm": [160, 170, 190, 260, 630, 630, 1350, 2410], "gas's_bonds_Å": [1.166, 1.17], "nearest_contacts_Å": "O···B 2.41, C···O 2.55, C···O 2.57, C···O 2.67, O···O 2.77, O···O 2.80", "gas's_Bader_charge": -0.03, "from_its_centre_to_the_untouched_film's_nearest_atom_Å": 2.19, "film's_largest_move_Å": "O 0.40", "film's_strain_energy_eV": 0.31, "film's_bonds_changed": "none", "gas's_atoms_from_its_centre_Å": "C 0.01 0.00 0.00; O 0.09 -1.08 0.44; O -0.10 1.08 -0.44", "film's_atoms_within_4_Å_of_that_centre": "O 2.48 -0.05 -0.63; O -0.39 0.67 2.46; O 0.95 -1.34 -2.11; B -0.98 -0.59 2.54; O 2.10 1.12 1.62; O -1.64 -1.79 -1.77; O -2.22 -0.77 1.98; Si -0.52 -1.20 -2.79; O -2.54 1.59 0.94; O -0.82 0.38 -3.03; P 2.46 -0.96 -1.90; Si 1.05 1.32 2.80; Si 3.16 1.02 0.39; Si -3.21 0.13 1.07; O -3.44 -0.51 -0.39; O -0.36 -1.59 3.21; O -2.72 2.01 -1.98; O -1.17 3.66 0.89; Si -3.25 -1.58 -1.58"}}, "barrier_to_diffusion_eV": {"r²SCAN+rVV10": 0.93, "rev-vdW-DF2": 1.01, "PBE0-D3(BJ)": 1.03, "r²SCAN": 0.97}, "the_step_across_that_top_in_r²SCAN+rVV10": {"gas's_move_Å": 6.7, "film's_largest_move_Å": 0.2, "smallest_ring_found_that_the_gas_passes_through": "Si₅BPO₇", "top_above_the_minima_on_its_two_sides,_at_the_relaxations'_settings_eV": [0.89, 0.94]}}, "cell 5": {"search": "The potential tried 71 windows and relaxed 17 hops among 28 sites, in 16,510 force calls. The path repeats after 16.9 Å. DFT was run at 2 of its 10 tops, and at 0 of rival paths.", "highest_top": {"energy_above_the_free_gas_eV": {"r²SCAN+rVV10": 0.31, "rev-vdW-DF2": 0.51, "PBE0-D3(BJ)": 0.49, "r²SCAN": 0.68}, "r²SCAN+rVV10": {"it_is": "a converged saddle", "zero-point_energy_above_the_free_gas's_eV": 0.04, "gas's_wavenumbers_per_cm": [120, 130, 220, 260, 600, 640, 1360, 2420], "gas's_bonds_Å": [1.167, 1.168], "nearest_contacts_Å": "C···O 2.52, O···O 2.54, O···O 2.64, O···O 2.73, O···O 2.76, C···O 2.83", "gas's_Bader_charge": -0.03, "from_its_centre_to_the_untouched_film's_nearest_atom_Å": 1.85, "film's_largest_move_Å": "O 0.69", "film's_strain_energy_eV": 0.32, "film's_bonds_changed": "none", "gas's_atoms_from_its_centre_Å": "C 0.02 0.01 0.01; O -0.65 0.76 0.60; O 0.63 -0.77 -0.61", "film's_atoms_within_4_Å_of_that_centre": "O 1.13 1.91 -1.22; O -1.06 1.15 -2.34; O 1.56 -1.95 1.44; P 0.52 1.48 -2.46; O -1.03 -2.70 0.86; O 1.98 1.40 2.02; O -1.31 -1.38 -2.61; P -2.02 -0.11 -2.62; O 1.15 0.20 -3.11; O -2.50 -0.13 2.26; O -0.27 0.77 3.34; Si 0.43 -3.11 1.47; O -3.14 0.04 -1.57; Si 0.93 1.84 3.15"}}, "barrier_to_diffusion_eV": {"r²SCAN+rVV10": 0.72, "rev-vdW-DF2": 0.77, "PBE0-D3(BJ)": 0.76, "r²SCAN": 0.74}, "the_step_across_that_top_in_r²SCAN+rVV10": {"gas's_move_Å": 3.3, "film's_largest_move_Å": 0.2, "smallest_ring_found_that_the_gas_passes_through": "Si₇BP₂O₁₀", "larger_ring_found_around_the_gas_at_the_top": "Si₈BP₂O₁₁", "top_above_the_minima_on_its_two_sides,_at_the_relaxations'_settings_eV": [0.44, 0.32]}}}, "run_times": ["r²SCAN+rVV10 relaxation and vibrations of the free gas, in VASP (3 atoms): 608 s on 16 vCPUs (Intel Xeon).", "single points in r²SCAN+rVV10, then rev-vdW-DF2, then r²SCAN, then PBE0-D3(BJ), in VASP, 16 runs (3 to 116 atoms): 222 to 1,967 s each on 16 vCPUs (AMD EPYC, Intel Xeon).", "r²SCAN+rVV10 relaxation of the film alone, in VASP, 10 runs (113 atoms): 315 to 4,849 s each on 16 vCPUs (AMD EPYC, Intel Xeon).", "the search for sites and paths with the learned potential PET-MAD-S 1.6, 5 runs (116 atoms): 3,547 to 9,862 s each on 16 vCPUs (AMD EPYC).", "r²SCAN+rVV10 relaxation of the gas at a site, in VASP, 19 runs (116 atoms): 192 to 2,409 s each on 16 vCPUs (AMD EPYC, Intel Xeon).", "r²SCAN+rVV10 search for the saddle at a top, in VASP, 12 runs (116 atoms): 456 to 1,095 s each on 16 vCPUs (AMD EPYC, Intel Xeon).", "r²SCAN+rVV10 relaxations from both sides of the highest top, in VASP, 5 runs (116 atoms): 1,266 to 2,439 s each on 16 vCPUs (AMD EPYC, Intel Xeon).", "single points in r²SCAN+rVV10, in VASP, 10 runs (113 atoms): 241 to 565 s each on 16 vCPUs (AMD EPYC, Intel Xeon).", "r²SCAN+rVV10 vibrations of the gas in the held film, in VASP, 10 runs (116 atoms): 926 to 1,928 s each on 16 vCPUs (AMD EPYC)."]}